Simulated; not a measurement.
{"material": "amorphous Ta₀.₈Ge₀.₂O₂.₄ on 4H-SiC", "family": "amorphous insulators on GaN and silicon carbide", "design": {"channel": "4H-SiC", "host": "Ta", "guest": "Ge", "share": 0.2, "nitrogen": 0}, "what": "one cell of amorphous Ta₀.₈Ge₀.₂O₂.₄", "formula": "Ta24Ge6O72", "method": "Quenched from the melt with the learned potential PET-MAD, which also gave the vibrations, and relaxed with its cell in r²SCAN (our DFT code). The gap with vibrations is from one snapshot, so its difference from the gap at rest is noisy. A gap is at Γ. It passes over one filled level for every 20 anions, and up to as many empty ones that are spread over fewer than ten atoms. The optical permittivity is from r²SCAN in VASP.", "check_against_measurements": {"summary": "Barriers for holes were compared with 18 photoemission values from three groups, mostly of simple oxides on GaN. A change of insulator within one group's values was 0.63 eV off, against 1.03 eV for predicting no change, but among the metal oxides alone it was hardly better than predicting no change. Barriers for electrons failed the same check (1.6 eV off, no better than no change), and oxynitrides, the interface's own dipole and the other properties are unchecked.", "properties": {"barrier for holes": {"bar": "missed, with an error in a change of 0.63 eV, where 0.5 was allowed and predicting no change gives 1.03", "least_change_taken_as_resolved": "0.65 eV"}}, "failed": {"barrier for electrons": "an error in a change of 1.63 eV, against a bar of 0.50 and 1.60 for predicting no change"}}, "known_limit": "Against 12 measured cases on GaN and SiC, ten of this method's conduction edges were within about 0.8 eV, as often high as low. MgO's was about 3 eV too low, and that of an oxide of Al and Ti 1.5 eV too high. So a change in the barrier for electrons between insulators was no better than predicting none.", "caveats": ["By our own rule, a cell is partly crystallised if its cations' strongest Bragg peak is over half a perfect crystal's. Glassy ones have 0.15 to 0.4 of it, and some lie between.", "The hybrid's gaps of these glasses can miss those of real films by about 2 eV either way. Silica's is 9.9 eV against a measured 8.9 (Afanas'ev and Stesmans, 2000), and MgO's barriers on GaN are 2.3 eV for holes and 0.1 for electrons, against a measured 1.2 and 2.8 (Supardan and colleagues, 2019)."], "quench_ps": 13.8, "partly_crystallised": false, "density_g_cm3": 6.334, "optical_permittivity_zz": 3.843, "gap_ev": {"r2scan": 3.999, "hse06": 5.082, "dielectric_dependent_pbe0": 5.946, "dielectric_dependent_pbe0_with_vibrations": 5.814}, "cations": {"Ge": {"anions_around": 4.0, "median_bond_angstrom": 1.742}, "Ta": {"anions_around": 5.542, "median_bond_angstrom": 1.945}}, "largest_force_left_ev_angstrom": 0.05, "structure_from_learned_potential": {"lattice_angstrom": [[11.607, 0.0, 0.0], [0.0, 11.607, 0.0], [0.0, 0.0, 11.607]], "sites_fractional": [["O", 0.5929, 0.4249, 0.5054], ["Ta", 0.2936, 0.8692, 0.3888], ["Ta", 0.385, 0.5435, 0.7561], ["O", 0.963, 0.3536, 0.7181], ["Ta", 0.1764, 0.7837, 0.1031], ["O", 0.6143, 0.7269, 0.1785], ["O", 0.6198, 0.0105, 0.5397], ["Ge", 0.9622, 0.3369, 0.2735], ["O", 0.4575, 0.8641, 0.3583], ["O", 0.8247, 0.4719, 0.593], ["Ta", 0.2637, 0.3577, 0.2996], ["O", 0.7673, 0.0079, 0.248], ["O", 0.7369, 0.3313, 0.8362], ["O", 0.2502, 0.2765, 0.9578], ["O", 0.5996, 0.7844, 0.6249], ["Ta", 0.5601, 0.8669, 0.4894], ["O", 0.8997, 0.618, 0.0038], ["O", 0.3402, 0.5156, 0.9108], ["Ta", 0.8162, 0.9946, 0.9096], ["O", 0.8584, 0.1636, 0.9748], ["O", 0.8201, 0.1254, 0.765], ["Ta", 0.7328, 0.1088, 0.6183], ["O", 0.2974, 0.0044, 0.2803], ["O", 0.9633, 0.9335, 0.3627], ["O", 0.7332, 0.4641, 0.0693], ["O", 0.3841, 0.5324, 0.5526], ["O", 0.0535, 0.1928, 0.8497], ["O", 0.3162, 0.095, 0.6031], ["O", 0.7114, 0.9282, 0.7921], ["O", 0.3913, 0.8894, 0.5538], ["Ta", 0.2159, 0.2188, 0.5692], ["O", 0.4077, 0.4432, 0.3237], ["Ta", 0.3359, 0.9598, 0.7003], ["O", 0.3787, 0.1073, 0.0513], ["O", 0.1363, 0.3728, 0.5557], ["O", 0.1386, 0.8233, 0.9448], ["O", 0.2476, 0.7226, 0.4791], ["Ta", 0.9857, 0.4325, 0.5796], ["O", 0.6958, 0.8233, 0.4064], ["Ta", 0.7823, 0.1221, 0.1321], ["O", 0.4963, 0.4199, 0.7408], ["O", 0.077, 0.1359, 0.5515], ["O", 0.5464, 0.6765, 0.4261], ["O", 0.2443, 0.2764, 0.721], ["O", 0.6621, 0.2337, 0.1411], ["Ta", 0.6953, 0.6825, 0.3198], ["Ge", 0.884, 0.48, 0.055], ["O", 0.2202, 0.8504, 0.7259], ["O", 0.6969, 0.0349, 0.0116], ["Ta", 0.5843, 0.2976, 0.8046], ["Ta", 0.2117, 0.5783, 0.5262], ["O", 0.2623, 0.0573, 0.8213], ["Ta", 0.4953, 0.788, 0.0952], ["O", 0.1717, 0.9487, 0.4625], ["O", 0.2922, 0.2673, 0.435], ["Ta", 0.0159, 0.9834, 0.5117], ["O", 0.2375, 0.5724, 0.697], ["O", 0.9388, 0.3816, 0.9581], ["Ta", 0.9052, 0.2634, 0.8496], ["O", 0.8262, 0.7498, 0.2387], ["O", 0.9767, 0.9674, 0.8455], ["O", 0.4723, 0.9203, 0.7726], ["O", 0.5991, 0.5304, 0.2745], ["O", 0.9056, 0.9968, 0.0881], ["Ta", 0.4933, 0.5237, 0.4294], ["Ta", 0.3792, 0.2717, 0.0567], ["O", 0.1088, 0.3101, 0.2766], ["O", 0.0475, 0.5809, 0.5662], ["Ge", 0.846, 0.7078, 0.8961], ["O", 0.4946, 0.3898, 0.0999], ["Ta", 0.636, 0.3971, 0.1761], ["Ge", 0.3744, 0.0003, 0.1535], ["O", 0.0366, 0.8298, 0.1599], ["Ge", 0.2033, 0.1934, 0.8417], ["Ta", 0.751, 0.4039, 0.4648], ["Ta", 0.893, 0.8967, 0.2212], ["O", 0.2082, 0.5003, 0.3839], ["O", 0.5509, 0.7945, 0.9497], ["O", 0.1736, 0.6249, 0.0712], ["O", 0.7179, 0.6863, 0.8211], ["Ta", 0.0672, 0.8467, 0.7985], ["O", 0.8257, 0.8378, 0.9668], ["O", 0.4961, 0.2542, 0.9286], ["Ta", 0.6005, 0.8036, 0.7859], ["O", 0.894, 0.2192, 0.2135], ["O", 0.7716, 0.5655, 0.4007], ["O", 0.2376, 0.7817, 0.2627], ["O", 0.9406, 0.4642, 0.1935], ["Ge", 0.3031, 0.5479, 0.0543], ["O", 0.7254, 0.3518, 0.312], ["O", 0.513, 0.941, 0.1532], ["O", 0.3234, 0.871, 0.0771], ["O", 0.5936, 0.1736, 0.7076], ["O", 0.4013, 0.6505, 0.1021], ["O", 0.3482, 0.2416, 0.2161], ["O", 0.9282, 0.3706, 0.4238], ["O", 0.859, 0.0367, 0.5469], ["O", 0.7479, 0.2473, 0.5413], ["O", 0.4675, 0.6734, 0.7687], ["O", 0.2776, 0.4191, 0.1259], ["O", 0.9658, 0.7198, 0.8019], ["O", 0.0189, 0.8813, 0.6307]]}, "structure_after_r2scan": {"lattice_angstrom": [[11.698, -0.21, -0.055], [-0.21, 11.622, -0.09], [-0.055, -0.09, 11.441]], "sites_fractional": [["O", 0.6018, 0.4303, 0.5124], ["Ta", 0.2876, 0.8667, 0.3904], ["Ta", 0.3884, 0.5345, 0.7568], ["O", 0.9679, 0.3367, 0.7088], ["Ta", 0.1734, 0.7807, 0.0965], ["O", 0.6115, 0.7308, 0.1858], ["O", 0.6214, 0.0108, 0.5291], ["Ge", 0.9633, 0.3395, 0.2706], ["O", 0.4488, 0.8462, 0.3531], ["O", 0.8401, 0.4743, 0.6004], ["Ta", 0.2655, 0.3558, 0.2965], ["O", 0.7665, 0.9986, 0.2428], ["O", 0.7391, 0.3305, 0.831], ["O", 0.2512, 0.2719, 0.9613], ["O", 0.587, 0.7918, 0.6274], ["Ta", 0.5553, 0.8634, 0.4852], ["O", 0.8943, 0.6227, 0.0049], ["O", 0.3456, 0.5081, 0.9147], ["Ta", 0.816, 0.9987, 0.9112], ["O", 0.8482, 0.17, 0.975], ["O", 0.819, 0.1226, 0.7609], ["Ta", 0.7338, 0.1132, 0.608], ["O", 0.3018, 0.0039, 0.2864], ["O", 0.9646, 0.9367, 0.3496], ["O", 0.7367, 0.4566, 0.0691], ["O", 0.3895, 0.5257, 0.557], ["O", 0.0481, 0.1923, 0.8601], ["O", 0.3156, 0.1005, 0.6073], ["O", 0.708, 0.9241, 0.7992], ["O", 0.3906, 0.8999, 0.5502], ["Ta", 0.219, 0.2199, 0.5698], ["O", 0.419, 0.4294, 0.3266], ["Ta", 0.3308, 0.9607, 0.7005], ["O", 0.382, 0.1029, 0.0478], ["O", 0.1496, 0.3811, 0.5572], ["O", 0.1395, 0.8238, 0.9372], ["O", 0.2551, 0.7191, 0.4812], ["Ta", 0.9959, 0.4277, 0.5771], ["O", 0.6963, 0.8266, 0.4094], ["Ta", 0.776, 0.1199, 0.1355], ["O", 0.4973, 0.4131, 0.7391], ["O", 0.0793, 0.1384, 0.5445], ["O", 0.5487, 0.6753, 0.4295], ["O", 0.2388, 0.2791, 0.7267], ["O", 0.6582, 0.2289, 0.1532], ["Ta", 0.6997, 0.686, 0.3231], ["Ge", 0.8854, 0.4833, 0.0522], ["O", 0.2124, 0.8507, 0.7143], ["O", 0.6936, 0.031, 0.0119], ["Ta", 0.5863, 0.2944, 0.8004], ["Ta", 0.2191, 0.5734, 0.5278], ["O", 0.2476, 0.0545, 0.8202], ["Ta", 0.4921, 0.7918, 0.1071], ["O", 0.1683, 0.9448, 0.4666], ["O", 0.2928, 0.267, 0.4342], ["Ta", 0.0125, 0.9859, 0.5045], ["O", 0.243, 0.5694, 0.7007], ["O", 0.9402, 0.3903, 0.9501], ["Ta", 0.9034, 0.2638, 0.8468], ["O", 0.8269, 0.7471, 0.2361], ["O", 0.9735, 0.9673, 0.848], ["O", 0.4611, 0.9163, 0.7785], ["O", 0.607, 0.5298, 0.2784], ["O", 0.9069, 0.009, 0.0834], ["Ta", 0.4985, 0.5198, 0.4332], ["Ta", 0.3834, 0.2677, 0.0549], ["O", 0.1081, 0.3112, 0.2763], ["O", 0.0569, 0.5789, 0.5634], ["Ge", 0.8378, 0.7136, 0.9002], ["O", 0.4988, 0.3864, 0.1032], ["Ta", 0.6407, 0.3942, 0.1803], ["Ge", 0.3747, 0.0024, 0.1561], ["O", 0.0328, 0.83, 0.144], ["Ge", 0.1953, 0.1912, 0.8436], ["Ta", 0.7574, 0.4167, 0.4692], ["Ta", 0.8942, 0.8954, 0.2062], ["O", 0.2231, 0.5007, 0.3784], ["O", 0.5434, 0.7978, 0.9582], ["O", 0.1717, 0.6214, 0.0602], ["O", 0.7078, 0.6894, 0.8267], ["Ta", 0.0607, 0.8505, 0.7934], ["O", 0.8246, 0.8413, 0.9797], ["O", 0.4988, 0.2498, 0.9255], ["Ta", 0.5911, 0.8039, 0.793], ["O", 0.8926, 0.2183, 0.2157], ["O", 0.7771, 0.5756, 0.4117], ["O", 0.221, 0.7822, 0.2627], ["O", 0.9485, 0.466, 0.1898], ["Ge", 0.301, 0.5478, 0.0548], ["O", 0.7419, 0.3616, 0.312], ["O", 0.5123, 0.9478, 0.1612], ["O", 0.3211, 0.87, 0.0811], ["O", 0.5961, 0.17, 0.7014], ["O", 0.3952, 0.6532, 0.1125], ["O", 0.3445, 0.2369, 0.2131], ["O", 0.9344, 0.3745, 0.4232], ["O", 0.8607, 0.0453, 0.5372], ["O", 0.7494, 0.2534, 0.5368], ["O", 0.4712, 0.6663, 0.7733], ["O", 0.2811, 0.4203, 0.1293], ["O", 0.9542, 0.726, 0.8014], ["O", 0.0079, 0.8873, 0.6267]]}, "run_times": ["r²SCAN and HSE06 on the channel's crystal in our DFT code (8 atoms): 8 s on 16 vCPUs (Intel Xeon).", "melt, quench and vibrations of the glass with PET-MAD, 6 runs (102 atoms): 1,553 to 2,145 s each on 4 vCPUs (AMD EPYC).", "r²SCAN relaxation of the glass in our DFT code, 6 runs (102 atoms): 282 to 823 s each on 16 vCPUs (Intel Xeon).", "levels of the glass in our DFT code, once with HSE06 and twice with dielectric-dependent PBE0, 6 runs (102 atoms): 458 to 1,643 s each on 16 vCPUs (Intel Xeon).", "melt and quench of the insulator on the channel with PET-MAD, 10 runs (282 atoms): 891 to 1,731 s each on 16 vCPUs (AMD EPYC, Intel Xeon).", "r²SCAN relaxation of the stack in our DFT code, 10 runs (378 atoms): 292 to 641 s each on 16 vCPUs (Intel Xeon)."]}